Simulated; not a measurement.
{"formula": "LaRhZn4", "space_group": "F-43m", "property": "band gap", "method": {"name": "HSE06, without phonons or spin–orbit coupling, but for the values that name the coupling", "program": "dft", "known_error": "In our tests on 13 compounds of Ru, Rh or Os without moments, to which it gave under 2.3 eV, HSE06's gap was always wider than the measured one, by 0.35 eV on average."}, "notes": ["HSE06's band edges were sought on its k-mesh, at points where the ground state's bands lie at or near their edges, and where its own levels pointed to a narrower gap. So a place that symmetry doesn't fix is usually taken from those bands, and is only rough.", "Coordinates of k are in the reciprocal axes of the conventional cell."], "structure": {"cell": {"a": 7.385}, "sites": [["La", "4a", 0, 0, 0], ["Rh", "4c", 0.25, 0.25, 0.25], ["Zn", "16e", 0.6226, 0.6226, 0.6226]], "relaxed_in": "r²SCAN", "starting_structure": "a calculated one from the Alexandria database"}, "values": {"band_gap_eV": 0.54, "gap_type": "indirect", "valence_top_at": "W", "conduction_bottom_at": "near k = (0.35, 0.35, 0)", "least_direct_gap_eV": 0.97, "least_direct_gap_at": "W", "band_gap_with_spin_orbit_eV": 0.49}, "ground_state": {"method": "r²SCAN", "program": "dft", "energy_above_hull_meV_per_atom": 107, "band_gap_eV": 0.36, "magnetic_order": "none"}, "notes_on_the_results": {"notes": ["The gap with spin–orbit coupling is HSE06's, less the 0.05 eV that the coupling takes from the gap in r²SCAN on this structure."]}, "run_times": {"this_property": ["HSE06 single point with band energies (6 atoms, 5×5×5 k-mesh, bands at 6 k-points): 24 s on 16 vCPUs (Intel Xeon).", "r²SCAN+SOC single point with band energies (6 atoms, 5×5×5 k-mesh, with a search for the band edges over many further k-points): 6 s on 16 vCPUs (AMD EPYC).", "Together these used 8.0 vCPU-minutes.", "Of these, the runs added for a study of the band edges with spin–orbit coupling (methods run: r²SCAN+SOC) used 96 vCPU-seconds.", "A calculation may also rest on runs that weren't added for it."]}}